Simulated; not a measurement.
{"material": "Sb(0001) on ThO₂(111) (fluorite structure)", "family": "metal films on oxides and halides", "design": {"metal": "Sb(0001)", "substrate": "ThO2(111)"}, "interface": "Sb(0001) on ThO₂(111) (fluorite structure)", "metal_structure": "α-arsenic", "model": "A clean film on a clean face, at 0 K. It is strained to a common cell with at least six of its atoms to a layer, and never to a smaller one or a multiple of that, even where the two lattices match, so it usually meets the face at many different sites. The work of adhesion is the work to part them, or twice the metal's surface energy if that is less. The contact angle follows from it by the Young–Dupré equation.", "method": "r²SCAN+rVV10 with PAW at 450 eV, in the DFT code. The learned potential PET-MAD searched for the face's reconstruction and the film's placing, and DFT relaxed the lowest that it found, with the ceramic's lower half held and the film's outer layers rigid. There is no dipole correction. The metal's surface energy is for the film's own strain, by r²SCAN+rVV10, with its own PAW datasets and a smooth cutoff centred on 300 eV. The crystal was strained in the plane as the film is, and its planes' spacing was relaxed. A slab of eight such planes, with one cell in the plane and so no room to reconstruct, was relaxed, and counted from that crystal. With no strain that method gives 0.29 J/m², against 0.30 at 450 eV in the DFT code. Each material's crystal, the ceramic's surface energy and an insulator's band edges were calculated once beforehand, and aren't among this design's timed runs. The crystals and edges are from the DFT code, and a surface energy whose method isn't given above is from the DFT code.", "check_against_measurements": {"summary": "The work of adhesion was compared with published wetting, mostly read at second hand (Harding 1970, Ogino 1973, Li 1992, Gladkikh 2015, and others). Nearly all is of liquid drops, whose works were divided by 0.78, the median ratio of the liquids' measured tensions to the calculated surface energies. On 46 pairs, changes were 0.73 J/m² off, against 0.84 for predicting none, but changes of substrate alone were no better than predicting none, and Fe, Co and Ni on silica came out about 1 J/m² too low. So the least change is supported only for a change of metal. A single contact angle, fitted to all pairs, does better, at 0.60. Pairs that reacted in the laboratory were left out, though some are allowed here, such as Ti on MgO. The angle was not scored, and the height and the barrier are unchecked. Three pairs that were found later, on Y₂O₃ and BaTiO₃, were missed by 0.4 to 0.6 J/m², and leave those figures nearly as they are. Only 16 of the listed crystals were compared, so the rest are unchecked, as are films of Sb, Bi and compounds.", "properties": {"work of adhesion": {"bar": "missed, with an error in a change of 0.73 J/m² where at most 0.45 was allowed, and 73% of signs right where 80% were needed", "least_change_taken_as_resolved": "0.8 J/m²"}}, "failed": {"a work of adhesion's change between two substrates": "an error in a change of 0.68 J/m², against a bar of 0.45 and 0.60 for predicting no change"}}, "caution": "Some of these results are doubtful; see the notes after them.", "work_of_adhesion_J_per_m2": 0.34, "work_to_part_J_per_m2": 0.34, "work_to_part_before_sides_relax_J_per_m2": 0.34, "work_to_part_by_PET_MAD_J_per_m2": 0.19, "given_back_as_sides_relax_J_per_m2": {"film": 0.0, "ceramic": 0.0}, "contact_angle_degrees": 92, "metal_surface_energy_J_per_m2": 0.35, "ceramic_surface_energy_mean_of_both_faces_J_per_m2": 1.17, "first_layer_above_highest_ceramic_atom_angstrom": 2.99, "first_layer_to_nearest_ceramic_atom": {"Sb–O": {"least_angstrom": 3.09, "mean_angstrom": 3.37, "film_atoms": 7, "film_atoms_near_the_least": 4, "near_means_within_angstrom": 0.35}, "Sb–Th": {"least_angstrom": 3.74, "mean_angstrom": 3.99, "film_atoms": 7, "film_atoms_near_the_least": 5, "near_means_within_angstrom": 0.35}}, "in_the_top_angstrom_of_a_cell_of_the_bare_face": "1 O and 1 Th", "area_angstrom2": 121.6, "film_principal_strains": [0.0351, 0.035], "angle_as_laid_between_film_shortest_in_plane_bond_and_face_shortest_repeat_degrees": 19.1, "k_mesh": [3, 3, 1], "electron_barrier_with_HSE06_edges_eV": 3.38, "ceramic_HSE06_gap_on_its_mesh_eV": 6.26, "barrier_range_over_the_middle_atoms_eV": 0.17, "barrier_definition": "The bulk's HSE06 conduction edge, lined up on the electrostatic potential at the slab's middle atoms, less the slab's r²SCAN+rVV10 Fermi level. The range is the span of those atoms' line-ups. That span is between single sites of a thin, relaxed slab, and isn't the mean's error. In 173 test designs the innermost atoms alone moved the mean by at most about 0.25 eV.", "bulk_HSE06_and_r2SCAN_edges_seconds_on_16_CPUs": 8, "crystals": ["Sb is indexed in R-3m, with a = 4.328 Å, c = 11.344 Å, as DFT relaxed it. It started from the Crystallography Open Database's entry 9009655, which PET-MAD relaxed first."], "structure_relaxed_by_PET_MAD": {"cell_angstrom": [[5.926, 10.264, 0.0], [-11.852, 0.0, 0.0], [0.0, 0.0, 31.015]], "elements": ["O", "O", "O", "O", "O", "O", "O", "O", "O", "Th", "Th", "Th", "Th", "Th", "Th", "Th", "Th", "Th", "O", "O", "O", "O", "O", "O", "O", "O", "O", "O", "O", "O", "O", "O", "O", "O", "O", "O", "Th", "Th", "Th", "Th", "Th", "Th", "Th", "Th", "Th", "O", "O", "O", "O", "O", "O", "O", "O", "O", "O", "O", "O", "O", "O", "O", "O", "O", "O", "Th", "Th", "Th", "Th", "Th", "Th", "Th", "Th", "Th", "O", "O", "O", "O", "O", "O", "O", "O", "O", "Sb", "Sb", "Sb", "Sb", "Sb", "Sb", "Sb", "Sb", "Sb", "Sb", "Sb", "Sb", "Sb", "Sb", "Sb", "Sb", "Sb", "Sb", "Sb", "Sb", "Sb", "Sb", "Sb", "Sb", "Sb", "Sb", "Sb", "Sb", "Sb", "Sb", "Sb", "Sb", "Sb", "Sb", "Sb", "Sb", "Sb", "Sb", "Sb", "Sb", "Sb", "Sb"], "positions_angstrom": [[-3.952, 2.282, 5.5], [-1.977, 5.703, 5.5], [-0.001, 9.124, 5.5], [-0.001, 2.282, 5.5], [1.974, 5.703, 5.5], [3.949, 9.124, 5.5], [-7.902, 2.282, 5.5], [-5.927, 5.703, 5.5], [-3.952, 9.124, 5.5], [-5.928, 1.142, 6.263], [-3.953, 4.563, 6.263], [-1.977, 7.984, 6.263], [-1.977, 1.142, 6.263], [-0.002, 4.563, 6.263], [1.973, 7.984, 6.263], [-9.878, 1.142, 6.263], [-7.903, 4.563, 6.263], [-5.928, 7.984, 6.263], [-7.902, -0.0, 7.082], [-5.927, 3.421, 7.082], [-3.952, 6.842, 7.082], [-3.952, -0.0, 7.082], [-1.977, 3.421, 7.082], [-0.001, 6.842, 7.082], [-0.001, -0.0, 7.082], [1.974, 3.421, 7.082], [3.949, 6.842, 7.082], [-5.926, 1.14, 8.637], [-3.951, 4.561, 8.637], [-1.975, 7.982, 8.637], [-1.975, 1.14, 8.637], [-0.0, 4.561, 8.637], [1.975, 7.982, 8.637], [-9.876, 1.14, 8.637], [-7.901, 4.561, 8.637], [-5.926, 7.982, 8.637], [-7.901, 0.0, 9.46], [-5.926, 3.421, 9.46], [-3.95, 6.842, 9.46], [-3.95, 0.0, 9.46], [-1.975, 3.421, 9.46], [-0.0, 6.842, 9.46], [0.0, 0.0, 9.46], [1.975, 3.421, 9.46], [3.95, 6.842, 9.46], [-3.956, 2.282, 10.282], [-1.976, 5.698, 10.279], [-0.001, 9.125, 10.288], [-0.002, 2.282, 10.274], [1.972, 5.705, 10.28], [3.951, 9.131, 10.283], [-7.908, 2.28, 10.284], [-5.93, 5.702, 10.278], [-3.949, 9.122, 10.284], [-7.903, 0.003, 11.81], [-5.942, 3.413, 11.807], [-3.944, 6.829, 11.804], [-3.95, 0.004, 11.81], [-1.979, 3.412, 11.823], [-0.009, 6.839, 11.815], [-11.843, 0.009, 11.816], [-9.891, 3.424, 11.823], [-7.912, 6.856, 11.803], [-3.954, 2.259, 12.67], [-1.994, 5.684, 12.679], [-0.004, 9.124, 12.656], [0.005, 2.283, 12.694], [1.952, 5.721, 12.673], [3.965, 9.126, 12.663], [-7.904, 2.297, 12.674], [-5.933, 5.702, 12.639], [-3.932, 9.128, 12.662], [-5.943, 1.135, 13.357], [-3.985, 4.538, 13.348], [-1.979, 7.966, 13.352], [-1.974, 1.132, 13.377], [-0.018, 4.565, 13.387], [1.97, 8.005, 13.352], [-9.868, 1.14, 13.38], [-7.924, 4.591, 13.338], [-5.91, 7.974, 13.317], [-3.955, 0.823, 16.504], [-3.011, 5.227, 16.487], [-7.314, 3.646, 16.499], [-11.561, 2.253, 16.491], [-2.226, 9.582, 16.497], [-6.515, 8.153, 16.507], [1.188, 6.644, 16.508], [-6.467, 1.27, 17.988], [-5.607, 5.67, 17.879], [-9.846, 4.193, 17.926], [-2.228, 2.759, 17.927], [-4.778, 10.087, 17.931], [2.831, 8.626, 17.964], [-1.361, 7.154, 17.956], [-1.387, 0.302, 20.224], [-0.541, 4.701, 20.224], [-4.774, 3.235, 20.224], [-9.006, 1.768, 20.224], [0.306, 9.1, 20.224], [-3.927, 7.634, 20.224], [-8.16, 6.167, 20.224], [-3.927, 0.791, 21.734], [-3.08, 5.19, 21.734], [-7.313, 3.724, 21.734], [-11.546, 2.257, 21.734], [-2.234, 9.588, 21.734], [-6.467, 8.122, 21.734], [1.152, 6.656, 21.734], [-6.467, 1.28, 24.005], [-5.62, 5.678, 24.005], [-9.853, 4.212, 24.005], [-2.234, 2.746, 24.005], [-4.774, 10.077, 24.005], [2.845, 8.611, 24.005], [-1.387, 7.145, 24.005], [-1.387, 0.302, 25.515], [-0.541, 4.701, 25.515], [-4.774, 3.235, 25.515], [-9.006, 1.768, 25.515], [0.306, 9.1, 25.515], [-3.927, 7.634, 25.515], [-8.16, 6.167, 25.515]]}, "structure_relaxed_by_DFT": {"cell_angstrom": [[5.926, 10.264, 0.0], [-11.852, 0.0, 0.0], [0.0, 0.0, 31.015]], "elements": ["O", "O", "O", "O", "O", "O", "O", "O", "O", "Th", "Th", "Th", "Th", "Th", "Th", "Th", "Th", "Th", "O", "O", "O", "O", "O", "O", "O", "O", "O", "O", "O", "O", "O", "O", "O", "O", "O", "O", "Th", "Th", "Th", "Th", "Th", "Th", "Th", "Th", "Th", "O", "O", "O", "O", "O", "O", "O", "O", "O", "O", "O", "O", "O", "O", "O", "O", "O", "O", "Th", "Th", "Th", "Th", "Th", "Th", "Th", "Th", "Th", "O", "O", "O", "O", "O", "O", "O", "O", "O", "Sb", "Sb", "Sb", "Sb", "Sb", "Sb", "Sb", "Sb", "Sb", "Sb", "Sb", "Sb", "Sb", "Sb", "Sb", "Sb", "Sb", "Sb", "Sb", "Sb", "Sb", "Sb", "Sb", "Sb", "Sb", "Sb", "Sb", "Sb", "Sb", "Sb", "Sb", "Sb", "Sb", "Sb", "Sb", "Sb", "Sb", "Sb", "Sb", "Sb", "Sb", "Sb"], "positions_angstrom": [[-3.952, 2.282, 5.5], [-1.977, 5.703, 5.5], [-0.001, 9.124, 5.5], [-0.001, 2.282, 5.5], [1.974, 5.703, 5.5], [3.949, 9.124, 5.5], [-7.902, 2.282, 5.5], [-5.927, 5.703, 5.5], [-3.952, 9.124, 5.5], [-5.928, 1.142, 6.263], [-3.953, 4.563, 6.263], [-1.977, 7.984, 6.263], [-1.977, 1.142, 6.263], [-0.002, 4.563, 6.263], [1.973, 7.984, 6.263], [-9.878, 1.142, 6.263], [-7.903, 4.563, 6.263], [-5.928, 7.984, 6.263], [-7.902, -0.0, 7.082], [-5.927, 3.421, 7.082], [-3.952, 6.842, 7.082], [-3.952, -0.0, 7.082], [-1.977, 3.421, 7.082], [-0.001, 6.842, 7.082], [-0.001, -0.0, 7.082], [1.974, 3.421, 7.082], [3.949, 6.842, 7.082], [-5.926, 1.14, 8.637], [-3.951, 4.561, 8.637], [-1.975, 7.982, 8.637], [-1.975, 1.14, 8.637], [-0.0, 4.561, 8.637], [1.975, 7.982, 8.637], [-9.876, 1.14, 8.637], [-7.901, 4.561, 8.637], [-5.926, 7.982, 8.637], [-7.901, 0.0, 9.46], [-5.926, 3.421, 9.46], [-3.95, 6.842, 9.46], [-3.95, 0.0, 9.46], [-1.975, 3.421, 9.46], [0.0, 6.842, 9.46], [0.0, 0.0, 9.46], [1.975, 3.421, 9.46], [3.95, 6.842, 9.46], [-3.954, 2.282, 10.292], [-1.969, 5.699, 10.285], [0.001, 9.123, 10.289], [-0.0, 2.282, 10.283], [1.975, 5.702, 10.286], [3.951, 9.129, 10.285], [-7.906, 2.277, 10.288], [-5.927, 5.701, 10.282], [-3.948, 9.121, 10.286], [-7.9, -0.006, 11.844], [-5.943, 3.42, 11.843], [-3.942, 6.828, 11.839], [-3.95, 0.006, 11.843], [-1.978, 3.419, 11.853], [0.004, 6.844, 11.849], [-11.844, 0.002, 11.847], [-9.879, 3.424, 11.853], [-7.901, 6.855, 11.84], [-3.956, 2.272, 12.671], [-1.975, 5.695, 12.672], [-0.001, 9.125, 12.663], [0.002, 2.282, 12.681], [1.967, 5.712, 12.671], [3.951, 9.132, 12.659], [-7.907, 2.28, 12.669], [-5.929, 5.698, 12.647], [-3.938, 9.123, 12.658], [-5.94, 1.139, 13.411], [-3.984, 4.537, 13.415], [-1.97, 7.961, 13.415], [-1.965, 1.134, 13.427], [-0.007, 4.567, 13.431], [1.987, 8.013, 13.416], [-9.861, 1.136, 13.425], [-7.918, 4.598, 13.414], [-5.894, 7.973, 13.397], [-3.954, 0.797, 16.428], [-3.022, 5.23, 16.398], [-7.305, 3.65, 16.408], [-11.56, 2.255, 16.405], [-2.216, 9.604, 16.434], [-6.526, 8.154, 16.421], [1.153, 6.652, 16.42], [-6.458, 1.268, 17.935], [-5.613, 5.675, 17.817], [-9.852, 4.195, 17.859], [-2.234, 2.757, 17.862], [-4.782, 10.09, 17.872], [2.808, 8.615, 17.91], [-1.373, 7.163, 17.904], [-1.389, 0.304, 20.122], [-0.542, 4.702, 20.122], [-4.775, 3.236, 20.122], [-9.007, 1.77, 20.122], [0.304, 9.101, 20.122], [-3.928, 7.635, 20.122], [-8.161, 6.168, 20.122], [-3.928, 0.792, 21.632], [-3.082, 5.191, 21.632], [-7.314, 3.725, 21.632], [-11.547, 2.258, 21.632], [-2.235, 9.59, 21.632], [-6.468, 8.124, 21.632], [1.151, 6.657, 21.632], [-6.468, 1.281, 23.903], [-5.621, 5.68, 23.903], [-9.854, 4.214, 23.903], [-2.235, 2.747, 23.903], [-4.775, 10.079, 23.903], [2.844, 8.612, 23.903], [-1.389, 7.146, 23.903], [-1.389, 0.304, 25.413], [-0.542, 4.702, 25.413], [-4.775, 3.236, 25.413], [-9.007, 1.77, 25.413], [0.304, 9.101, 25.413], [-3.928, 7.635, 25.413], [-8.161, 6.168, 25.413]]}, "notes_on_the_results": {"warnings": ["To fit the cell, the film's area is enlarged by over 5%. The metal's surface energy is that strained film's. The comparison with measurements used unstrained ones, so it doesn't test this one.", "The work to part, the contact angle and any cap on the work of adhesion are the strained film's too. A thick film or a drop would shed the strain, and its values would need a less strained cell."]}, "run_times": ["search of a film's placings with PET-MAD (123 atoms): 64 s on 16 vCPUs (AMD EPYC).", "r²SCAN+rVV10 relaxation of a slab, 5 runs (42 to 123 atoms): 39 to 731 s each on 16 vCPUs (AMD EPYC).", "r²SCAN+rVV10 levels of a slab (123 atoms): 152 s on 16 vCPUs (AMD EPYC).", "r²SCAN+rVV10 relaxation of a metal's crystal and slab, 2 runs (2 to 8 atoms): 23 to 34 s each on 16 vCPUs (AMD EPYC, Intel Xeon)."]}